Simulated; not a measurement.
{"formula": "PbS2", "space_group": "Pa-3", "property": "relaxed structure and formation energy", "method": {"name": "r²SCAN+rVV10", "program": "dft", "known_error": "On compounds with a large volume per atom in our tests, it missed measured formation enthalpies by 0.06 eV per atom and volumes by 1.7% on average. Its competing phases and elements may have used any of our builds. Put on one zero, their energies agreed within 0.13 meV per atom in nine of ten, but about one magnetic run in fifty ended in another state."}, "notes": ["A learned potential took the relaxation's first steps, and DFT finished it. No distortion of lower symmetry was looked for, except any that an order of spins or orbitals brings, so the crystal may be unstable against one.", "The values with spin–orbit coupling rest on a further run, with no atom moved. All the others leave it out. In our tests on four compounds of Pb, formation energies lay 0.12 eV per atom below measured enthalpies on average without the coupling, and 0.03 below with it.", "The hull is built from a list of measured and predicted phases of these elements, in the same method. Most of those were relaxed by a learned potential and then loosely by DFT, which in a few left the potential's cell as it was.", "Without spin–orbit coupling, which lowers free atoms of Tl, Pb, Bi and Po, the cohesive energy is too high.", "The formation energy is relative to fcc Pb and orthorhombic S₈.", "Without spin–orbit coupling, the gap in r²SCAN+rVV10 of a compound of Pb, Bi or Po can be far wider than the real one, as it is in PbTe and Bi₂Te₃.", "With spin–orbit coupling a gap in r²SCAN+rVV10 is usually too narrow, so it needn't be nearer the real one than the gap without."], "values": {"formation_energy_eV_per_atom": -0.374, "energy_above_hull_meV_per_atom": 73, "cohesive_energy_eV_per_atom": 3.46, "band_gap_eV": 0.95, "gap_is_direct": false, "least_direct_gap_eV": 1.32, "density_g_per_cm3": 5.52, "volume_Å3_per_atom": 27.2, "magnetic_order": "none", "formation_energy_with_spin_orbit_eV_per_atom": -0.298, "band_gap_with_spin_orbit_eV": 0.68, "least_direct_gap_with_spin_orbit_eV": 0.68, "dimensions_of_bonding": 3, "is_polar": false, "nearest_neighbours_Å": {"S–S": 2.08, "Pb–S": 2.97}, "neighbours": {"Pb": "6 S at 2.97 Å [PbS₆ octahedron]", "S": "1 S at 2.08 Å and 3 Pb at 2.97 Å"}, "lowest_mixture_of_other_formulas": [{"formula": "PbS", "space_group": "Fm-3m", "share_of_atoms": 0.667, "formation_energy_eV_per_atom": -0.671, "structure_is_from": "the Materials Project"}, {"formula": "S", "share_of_atoms": 0.333}], "energy_above_that_mixture_meV_per_atom": 73}, "structure": {"cell": {"a": 6.885}, "sites": [["Pb", "4a", 0, 0, 0], ["S", "8c", 0.4128, 0.4128, 0.4128]], "relaxed_in": "r²SCAN+rVV10", "before_relaxation": {"source": "a calculated one from the Open Quantum Materials Database", "space_group": "Pa-3", "cell": {"a": 6.953}, "sites": [["Pb", "4a", 0, 0, 0], ["S", "8c", 0.4133, 0.4133, 0.4133]]}}, "notes_on_the_results": {"notes": ["Through its 6 S, Pb shares corners with 12 Pb (Pb–S–Pb 110°).", "Another structure of this formula, one from the Materials Project in space group I4/mcm, lies 46 meV per atom below the crystal. That structure has a formation energy of −0.421 eV per atom and 23.4 Å³ per atom, and is listed with 6 atoms in its primitive cell. On its own mesh of k-points, that structure's gap is 0.7 eV in r²SCAN+rVV10 (a full calculation, which looks between those k-points, may find it up to 1 eV narrower, or closed).", "No moments survive from a start with parallel spins.", "The band gap is indirect, from Γ to a point near k = (0.44, 0, 0). The least direct gap lies at Γ. Here k is in the reciprocal axes of the conventional cell."]}, "run_times": {"relaxation_and_ground_state": ["The learned potential PET-MAD, first guess at the structure, which DFT may not use (12 atoms): 11 s on 4 vCPUs (Intel Xeon).", "r²SCAN+rVV10 single point, 2 runs (12 atoms): 6 s (54 k-points) and 7 s (32 k-points, spin-polarised) on 4 vCPUs (AMD EPYC).", "r²SCAN+rVV10 relaxation (12 atoms, 54 k-points, 5 steps): 10 s on 4 vCPUs (AMD EPYC).", "r²SCAN+rVV10 relaxation (12 atoms, 128 k-points, 2 steps): 3 s on 16 vCPUs (AMD EPYC).", "r²SCAN+rVV10 single point with band energies (12 atoms, 5×5×5 k-mesh, bands at 35 k-points): 5 s on 16 vCPUs (AMD EPYC).", "r²SCAN+rVV10 single point with band energies, 2 runs (12 atoms, 5×5×5 k-mesh): 7 s (bands at 7 k-points) and 8 s (bands at 13 k-points) on 4 vCPUs (AMD EPYC).", "r²SCAN+rVV10+SOC single point with band energies, 2 runs (12 atoms, 54 k-points): 8 s (with a search for the band edges over many further k-points) and 9 s (bands at 11 k-points) on 16 vCPUs (AMD EPYC).", "Together these used 9.9 vCPU-minutes."]}}